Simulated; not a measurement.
{"formula": "TiSn9O20", "space_group": "C2/m", "property": "point defect", "of": {"defect": "Sn on Ti's site"}, "method": {"name": "r²SCAN supercell at one k-point, searched from several starting structures in PBEsol, corrected for its size, and set against HSE06's band edges", "program": "VASP 6.6.1, with our DFT code for the band edges and the permittivity, and pydefect 0.10.1 for the correction", "known_error": "This sort of defect wasn't checked systematically, but donors' levels deeper than 0.1 eV were 0.4 eV from measured ones on average, and anion vacancies' 0.6 eV; formation energies were 0.5 eV off for Schottky and Frenkel pairs, nearly all in halides, and a like calculation of neutral oxygen vacancies was 0.8 eV off."}, "notes": ["Charges from +2 to −2 were calculated, in a supercell of 90 atoms whose images lie 10.0 Å apart. There, at one mean-value k-point, away from Γ, VASP relaxed 16 defect structures with PBEsol, and then, with r²SCAN, the best at each charge that the defect held. A relaxation stops, often at its first step in the second functional, once it is predicted to gain under 4 meV more in the first or 8 meV in the second, and that gain is counted. One that runs out of steps may have up to 50 meV left. The size correction (after Kumagai and Oba) uses a static permittivity of 12.7 to 17.0 by axis.", "But for a few atoms, the crystal's cell is nearly 5 copies of a smaller one. The smaller cell's bands and phonon branches are folded into this one's zone, so a gap may be direct, or a state or mode lie at Γ, only by that folding.", "O₂ is taken as no richer than at 1000 K and 1 bar, and all else is at 0 K.", "An electron that might trap itself beside it wasn't sought. Only the nearest neighbours are listed, so longer bonds may be left out. In such a compound of Ti, HSE06's gap may be too wide as well as too narrow, and the levels' depths err with it. The edges' error also passes into the formation energies of charged states, and of those with a shallow or localised carrier.", "The remaining notes are on the crystal's structure and ground state.", "The gap in r²SCAN is typically 20 to 30% too narrow, by our tests."], "caution": "Some of these results are doubtful; see the notes after them.", "values": {"host_band_gap_eV": 3.27, "stable_charges": [0], "transition_levels": [], "formation_energy_with_fermi_level_at_valence_band_top_eV": {"0": -0.29}, "formation_energy_with_fermi_level_in_mid_gap_eV": -0.29, "growth_for_these_energies": {"favours_the_defect": "most", "chemical_potentials_from_elements_at_0_K_eV": {"Sn": 0.0, "Ti": -4.37}, "in_equilibrium_with": ["the phases into which the crystal would decompose, in its place", "solid SnO₂ from the Materials Project", "solid TiO₂ from the Materials Project"]}}, "structure": {"cell": {"a": 14.379, "b": 6.705, "c": 7.425, "beta": 92.48}, "sites": [["Ti", "2a", 0, 0, 0], ["Sn", "2c", 0, 0, 0.5], ["Sn", "4i", 0.1976, 0, 0.1988], ["Sn", "4i", 0.1994, 0, 0.7015], ["Sn", "4i", 0.3992, 0, 0.4013], ["Sn", "4i", 0.4012, 0, 0.9022], ["O", "4g", 0, 0.2987, 0], ["O", "4i", 0.0565, 0, 0.2469], ["O", "4i", 0.1329, 0, 0.9428], ["O", "4i", 0.2599, 0, 0.4554], ["O", "4i", 0.338, 0, 0.1451], ["O", "4i", 0.4618, 0, 0.6567], ["O", "8j", 0.1009, 0.1946, 0.5952], ["O", "8j", 0.1999, 0.3056, 0.1976]], "relaxed_in": "r²SCAN", "starting_structure": "a calculated one from the Materials Project"}, "ground_state": {"method": "r²SCAN", "program": "our DFT code", "energy_above_hull_meV_per_atom": 11, "magnetic_order": "none"}, "notes_on_the_results": {"notes": ["Its formation energy is below zero at every Fermi level, so either the crystal takes up this defect in bulk, or a competing phase that would limit it isn't listed.", "Aligned by the mean electrostatic potential, HSE06's valence-band top lies 0.87 eV below r²SCAN's, and its conduction-band bottom 0.17 eV above r²SCAN's, whose gap is 2.23 eV with the supercell's settings. These values leave out spin–orbit coupling, which hardly changes the ground state's gap. Unless it is said below, a deep level stays put while those edges move, so its depth changes by that edge's shift.", "At a charge of 0, it has 6 O at 2.07 Å, where Ti had 6 O at 1.97 to 2.00 Å. At a charge of +1 the defect has the localised hole. 74% of its orbital is on one O. The O's 3 bonds to Sn, of 2.06 Å, lengthen by 0.10 Å.", "These energies put the crystal 11 meV per atom above its competing phases of other formulas, which is within the functional's error, so it is taken as level with them, which narrows the chemical potentials' range or fixes them.", "The following capture's numbers are only for information, and aren't settled, since the energy of one of its two charges isn't. At a charge of +1 the defect can capture an electron from the conduction-band bottom, which frees 3.11 eV. The atoms then move, by 2.4 amu^½ Å in mass-weighted distance, and give 0.97 eV to phonons, so the emission peaks at 2.14 eV. Of that relaxation, 0.29 eV is the correction for the cell's size, mostly for the ions' polarisation beyond it. The motion and its forces are only those within the cell. By the forces that set off that motion, the phonons' mean energy is 53 meV, and so the Huang–Rhys factor is 18. That makes the band 0.53 eV wide at half its height in the cold, and 0.61 eV at 300 K. The two states' parabolas cross 1.2 eV up, which is the classical barrier to capture without light. Any error in HSE06's gap passes into these energies.", "A hole traps itself beside it by 0.16 eV, and in the perfect crystal by 0.32 eV, so the defect hardly binds it, and the energy and levels at a charge of +1 aren't counted.", "These numbers aren't settled, and are only for information. With the Fermi level at the valence-band top, the formation energy came out at 1.57 eV at a charge of +2 and −0.45 eV at +1. A localised carrier's energy is from an orbital of the distorted cell without it, and moves with its band edge from r²SCAN to HSE06. Counted from the valence-band top, the runs put the level (+1/0) at 0.16 eV."]}, "run_times": {"this_property": ["Our DFT code, r²SCAN single point (30 atoms, 36 k-points): 18 s on 4 vCPUs (Intel Xeon).", "Our DFT code, HSE06 single point (30 atoms, 36 k-points): 89 s on 16 vCPUs (AMD EPYC).", "Our DFT code, r²SCAN single point with band energies (30 atoms, 50 k-points, bands at 4 k-points): 29 s on 4 vCPUs (Intel Xeon Platinum 8488C).", "Our DFT code, r²SCAN DFPT Γ-point phonons, permittivity and Born charges with their ground state (30 atoms, 48 k-points, further k-points of its own for the field's response): 3.4 min on 16 vCPUs (AMD EPYC).", "pydefect, finite-size charge corrections, 17 runs: 2 to 6 s each on 4 vCPUs, summing to 44 s.", "Its runs, timed or not, include those on the perfect crystal, and any on an element, but not those behind its hull of competing phases."]}}